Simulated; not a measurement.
{"formula": "Ag3CrF6", "space_group": "R-3c", "property": "band gap", "method": {"name": "HSE06, without phonons or spin–orbit coupling", "program": "dft", "known_error": "In our tests on 44 magnetic insulators of 3d metals, HSE06 missed the measured gap, mostly an edge of absorption, by 0.7 eV on average, and was usually too wide."}, "notes": ["Excitations within a partly filled d shell can absorb light far below this gap.", "The remaining notes are on the crystal's structure and ground state.", "r²SCAN+U can choose the wrong magnetic order, or give one to a crystal that really has none."], "caution": "The crystal's structure or ground state is in some doubt; see the notes after the results.", "values": {"band_gap_eV": 3.55, "gap_type": "direct", "valence_top_at": "Γ", "conduction_bottom_at": "Γ", "least_direct_gap_eV": 3.55, "sizes_of_the_largest_moments_within_atomic_spheres_μB": {"Cr": 2.44}}, "structure": {"cell": {"a": 9.554, "c": 11.011}, "sites": [["Ag", "18e", 0.3476, 0, 0.25], ["Cr", "6b", 0, 0, 0], ["F", "36f", 0.0312, 0.1807, 0.4038]], "relaxed_in": "r²SCAN+U (U = 1 eV on Cr)", "starting_structure": "a calculated one from the Alexandria database"}, "ground_state": {"method": "r²SCAN+U", "program": "dft", "energy_above_hull_meV_per_atom": 26, "band_gap_eV": 1.99, "magnetic_order": "ferromagnetic", "kind_of_order_is_decided_in_this_method": false}, "notes_on_the_results": {"notes": ["Both edges belong to the majority spin.", "The remaining notes are on the crystal's structure and ground state.", "The magnetic order is undecided, since the lowest states are too close to rank with confidence.", "The gap depends on the order: in r²SCAN+U and on the same k-points, another state, with opposed spins and no net moment, has a gap that is 0.06 eV wider."]}, "run_times": {"this_property": ["HSE06 single point (20 atoms, 32 k-points, spin-polarised): 40 s on 16 vCPUs (AMD EPYC)."]}}